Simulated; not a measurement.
{"material": "amorphous Si₄₈Al₃₂B₂₀ oxide", "nominal_atomic_percent": {"Al": 11.68, "B": 7.3, "O": 63.5, "Si": 17.52}, "how_its_cells_were_made": "The learned potential PET-MAD-S 1.6 cooled 6 melts of about 100 atoms (starting temperature 4100 to 4400 K) at 110 to 120 K/ps, with its pressure corrected to DFT's, to 45% of their starting temperature, and then to 300 K in a few ps. VASP, in r²SCAN+rVV10 without spin, then relaxed each glass's atoms and volume at 0 K. Springs kept the hot anions from pairing. So fast a quench leaves more disorder than a real glass has, and the composition may really crystallise or unmix.", "cell": "Number 3 of 6. One cell's values scatter about the glass's.", "atoms_in_the_cell": {"Al": 12, "B": 8, "O": 64, "Si": 17}, "structure": {"method": "A learned potential's quench, last relaxed in r²SCAN+rVV10 by our DFT code.", "cubic_cell_side_angstrom": 11.193, "positions_angstrom": {"Al": [[11.04, 4.98, 0.35], [9.06, 3.46, 4.47], [9.13, 9.32, 8.77], [7.73, 1.39, 3.29], [5.1, 7.38, 2.68], [7.08, 6.74, 9.09], [3.17, 0.69, 0.82], [0.97, 3.0, 9.07], [9.07, 7.48, 6.75], [0.37, 4.93, 3.58], [9.76, 8.03, 3.88], [9.75, 3.11, 1.51]], "B": [[7.94, 1.4, 6.17], [10.63, 0.38, 1.38], [4.84, 9.27, 4.71], [1.92, 3.3, 0.42], [2.58, 6.68, 5.6], [10.48, 9.84, 6.09], [1.11, 7.68, 3.79], [1.93, 4.52, 6.7]], "O": [[8.67, 2.85, 2.8], [2.67, 2.62, 8.86], [4.34, 8.51, 3.77], [8.15, 11.1, 2.58], [5.6, 8.75, 5.75], [6.82, 7.22, 10.68], [8.77, 10.98, 8.97], [6.4, 6.59, 3.58], [2.83, 3.57, 6.45], [3.57, 1.67, 3.83], [8.08, 7.87, 8.17], [5.17, 10.37, 7.76], [7.66, 5.08, 9.2], [2.09, 1.02, 6.87], [1.07, 8.72, 2.89], [3.28, 8.97, 8.84], [2.06, 2.01, 0.64], [6.55, 1.16, 8.78], [2.9, 10.85, 10.66], [10.96, 4.35, 1.99], [0.07, 1.68, 8.44], [6.48, 6.31, 6.25], [8.44, 1.79, 4.95], [10.36, 1.62, 0.96], [3.83, 6.78, 6.17], [8.53, 2.5, 9.74], [9.84, 9.07, 7.08], [0.33, 0.16, 2.43], [9.33, 4.27, 0.15], [2.53, 4.39, 0.94], [10.66, 3.99, 4.67], [6.15, 1.94, 3.45], [7.71, 9.57, 0.37], [10.99, 11.04, 6.46], [1.91, 10.73, 4.5], [0.87, 3.74, 10.69], [10.47, 9.32, 4.85], [0.58, 6.68, 8.96], [2.08, 4.92, 3.45], [5.44, 7.66, 8.15], [10.03, 10.47, 0.87], [8.59, 1.84, 7.28], [11.19, 6.82, 3.74], [10.2, 4.49, 9.05], [11.19, 6.65, 0.28], [10.11, 6.13, 6.96], [4.62, 1.43, 1.4], [1.75, 5.7, 6.05], [10.06, 8.46, 9.9], [6.82, 0.61, 6.23], [2.86, 10.79, 2.34], [4.59, 1.72, 7.13], [0.97, 4.37, 7.74], [4.43, 3.81, 2.69], [7.91, 4.69, 4.81], [8.56, 7.28, 5.04], [9.0, 8.57, 2.47], [3.9, 6.29, 2.11], [5.61, 8.47, 1.47], [4.58, 10.63, 4.73], [1.4, 8.68, 10.57], [1.13, 10.45, 8.65], [2.09, 7.6, 4.73], [5.59, 9.41, 10.16]], "Si": [[5.74, 0.65, 7.47], [1.37, 10.3, 3.01], [4.86, 9.16, 8.78], [0.19, 7.67, 10.25], [3.34, 0.1, 3.96], [0.75, 0.46, 7.63], [8.17, 1.26, 8.76], [5.29, 7.37, 6.5], [6.42, 8.63, 0.14], [11.01, 5.56, 8.11], [8.77, 4.1, 9.79], [8.69, 9.91, 1.62], [3.08, 2.21, 7.37], [4.74, 2.24, 2.79], [2.17, 9.8, 9.72], [3.26, 4.87, 2.34], [7.28, 6.13, 4.79]]}}, "density": {"method": "The volume that VASP's r²SCAN+rVV10 gave after the learned potential's quench.", "known_error": "It was 4% from the measured density (root mean square) in 45 oxide glasses and dense films.", "g_per_cm3": 2.26}, "thermal_conductivity": {"method": "Calculated by the harmonic theory of Allen and Feldman, in r²SCAN+rVV10 without spin, by our plane-wave PAW DFT code. That relaxed the cell's atoms again at its volume, to 0.003 eV/Å, and found its force constants by perturbation theory, at 500 eV and Γ. They were interpolated to 4×4×4 wavevectors, with the long-ranged forces of the Born charges. A mode's diffusivity sums its couplings to the others by the heat flux, and we gave that sum's delta function a Gaussian's standard deviation of 1.6 meV, which is four spacings of the lower half of the modes. The modes have Bose–Einstein statistics, and the structure is frozen at every temperature. Anharmonicity, the long free paths of sound waves, any electrons' heat and a film's interfaces are left out.", "known_error": "It usually reads low, and it failed its check on films. For about 55 bulk oxide glasses at room temperature, it gave a median 0.8 of the measured value, and 0.65 to 1.1 for eight in ten. About a quarter of those were measured as diffusivities, which we multiplied by our own heat capacities. For 19 oxide and nitride films the median was 0.8 too, but that range was 0.5 to 1.6, and it predicted the changes between one laboratory's films no better than assuming none. In–Zn and In–Ga–Zn oxides read 0.45 to 0.75, and no oxide of Hf or Zr could be checked. Other temperatures are nearly unchecked, and the cold values can be much lower still, as Si₃N₄'s was at 100 K.", "at_300_k_w_per_m_k": 0.821, "along_x_y_and_z_at_300_k_w_per_m_k": [0.846, 0.942, 0.673], "by_temperature_w_per_m_k": {"100 K": 0.405, "150 K": 0.562, "200 K": 0.675, "250 K": 0.758, "300 K": 0.821, "400 K": 0.906, "500 K": 0.96, "600 K": 0.995}}, "dielectric_response": {"method": "Perturbation theory in r²SCAN+rVV10 by our DFT code, on a shifted 2×2×2 mesh, with the ions' part from the harmonic modes at Γ. One soft mode can dominate that part in a cell.", "known_error": "These weren't themselves checked against measurements. In 356 oxide cells both constants were a median 2% above those of a method in VASP, whose static constant erred by about 25% against measured oxides. That one was 1.6 to 1.8 times too high for five of nine films with much La or Zr, and only 0.4 to 0.6 of the four highest measured constants, those of Nb₂O₅, SrTa₂O₆, LaLuO₃ and a bismuth borate.", "electronic_dielectric_constant": 2.25, "static_dielectric_constant": 4.61, "mean_born_charges_e": {"Al": 2.67, "B": 2.21, "O": -1.61, "Si": 3.15}}, "run_times": ["r²SCAN+rVV10 relaxation, perturbation theory with a field and Allen–Feldman sums in our DFT code (101 atoms): 379 s on 16 vCPUs (AMD EPYC)."]}